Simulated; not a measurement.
{"formula": "TiMoPt2", "space_group": "P4/mmm", "property": "optical response and colour of a metal", "method": {"name": "r²SCAN", "program": "dft", "known_error": "In our tests on 21 metals, its reflectance near 633 nm missed the measured one by 4 percentage points in the median, but by 19 to 28 in copper, TiN and AuAl₂, and in an earlier test by 38 in VN."}, "notes": ["The spectrum is that of independent particles, without local fields or spin–orbit coupling. The free electrons' damping isn't calculated, but taken as 0.1 eV. The transitions between bands are smeared by 0.1 eV, and their lifetimes, which would smooth peaks and dips, are left out.", "A reflectance is a flat surface's at normal incidence, and the colour is that of its mirror reflection in daylight. They and ε are means over polarisations. The film is free-standing and has that mean ε, and the sunlight is AM1.5G. The sphere is far smaller than the wavelength, and a value for a range is a mean over photon energy.", "The lowest plasmon is taken as the first energy at which ε₁ rises through zero with an ε₂ under 2, or under 5 if that zero is sharp. The strongest peak of energy loss can lie far higher. Over 8 eV ε₁ often grazes zero, so the plasmon can be many eV wide, and another zero could have counted. Its energy hasn't been tested against measurement."], "structure": {"cell": {"a": 3.877, "c": 4.024}, "sites": [["Ti", "1a", 0, 0, 0], ["Mo", "1c", 0.5, 0.5, 0], ["Pt", "2e", 0, 0.5, 0.5]], "relaxed_in": "r²SCAN", "starting_structure": "a calculated one from the Alexandria database"}, "values": {"unscreened_plasma_energy_of_free_electrons_eV": 5.64, "least_unscreened_plasma_energy_over_polarisations_eV": 5.35, "polarisation_of_plasmon_and_onset": "along c", "lowest_plasmon_eV": 12.81, "interband_onset_eV": null, "reflectance_percent": {"450 nm": 62, "550 nm": 60, "633 nm": 61, "650 nm": 61}, "permittivity_at_633_nm": {"ε1": 0.88, "ε2": 38}, "interband_ε2": {"0.5 eV": 35, "0.75 eV": 37, "1 eV": 35, "1.25 eV": 41, "1.5 eV": 41, "2 eV": 38, "3 eV": 20, "5 eV": 11}, "colour_CIELAB": {"L*": 82, "a*": 2, "b*": -1, "C*": 2}, "sunlight_absorbed_by_an_opaque_piece_percent": 37, "daylight_through_a_10_nm_film_percent": 13, "width_of_hyperbolic_range_eV": 0.0, "absorption_of_a_small_sphere_in_water_um2_per_um3": {"400 to 700 nm": 9.8, "700 to 1350 nm": 3.8}, "mean_interband_ε2_from_800_to_2500_nm": 38}, "ground_state": {"method": "r²SCAN", "program": "dft", "energy_above_hull_meV_per_atom": 88, "magnetic_order": "none"}, "notes_on_the_results": {"notes": ["The free electrons' plasma energy is 5.64 eV (5.4 across c and 6.2 along c). The plasmon is given for light polarised along c, where the crystal conducts best. That polarisation's ε₁ first rises through zero at 1.59 eV, but with an ε₂ of 20 that is too damped to count as a plasmon. The lowest zero that is sharp, or has little loss, is the plasmon at 12.81 eV.", "Up to 8 eV, the mean ε₂ of the transitions between bands has a local peak of 42 at 1.4 eV. For light polarised along c, the ε₂ of the transitions between bands is already over 1 at 0.3 eV, the lowest energy that is looked at, so no onset is given. A clear window, in which it stays under 1 just above the plasmon, is looked for only where the plasmon lies under 5 eV.", "At 633 nm, by axis, ε is 1.4 + 49i across c and −0.26 + 16i along c. Depending on the polarisation, it reflects 67% across c and 51% along c, a contrast of 16 points.", "The absorption of a small sphere of it in water has no strong, clear peak between 0.5 and 5 eV, but rises to 47 μm² per μm³ by 5 eV. The sphere's plasmon needs ε₁ near −3.5 and a small ε₂.", "From 2.94 eV to 4.61 eV, ε₁ is negative for one polarisation and positive for another, and that is the widest of several such stretches. But to count as hyperbolic it has to be larger in size than ε₂ in both, and no such range is 0.05 eV wide. Within that stretch it comes nearest at 4.12 eV, where ε is −6.7 + 13i across c and 4.7 + 13i along c."]}, "run_times": {"this_property": ["r²SCAN single point with independent-particle optics (4 atoms, 972 k-points, 486-point k-mesh for the optics, 72 bands, k·p interpolation between the k-points): 41 s on 4 vCPUs (AMD EPYC)."]}}